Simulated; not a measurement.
{"formula": "BeAlSiO4(OH)", "space_group": "P2_1/c", "property": "the electronic and static permittivities, Born charges and optical vibrations at Γ", "method": {"name": "the dielectric response, starting from the crystal as relaxed in r²SCANh", "program": "our DFT code", "run_in": "r²SCANh", "as_run": ["Our DFT code calculated the response to a field and the vibrations at Γ by perturbation theory in r²SCANh, for the relaxed crystal. The force constants come from a coarser k-mesh than usual, and are corrected by the change that r²SCAN shows between the two."], "by_quantity": ["birefringence: r²SCANh, of the electrons alone, at long wavelengths; in size", "refractive index: r²SCANh, of the electrons alone, at long wavelengths"], "in_general": "Perturbation theory gives the electronic permittivity and, except in most magnets, the Born charges. Where it can't take the ground state's functional, another stands in. Harmonic vibrations give the ions' part. Against measurements, r²SCAN's electronic permittivity was typically 5% off (HSE06's 2%), at worst 31% high or 66% low, and the top frequency 3%. Across 120 crystals, r²SCAN's static permittivity was typically 4% off below 20, and 21% above. Our DFT code gives the electrons' response and force constants. A repeat uses VASP. Our own scripts take slopes where runs give only forces or Berry phases, impose symmetry and sum rules, find the modes, and apply Gonze and Lee's formulas."}, "notes": ["Our DFT code calculated the response to a field and the vibrations at Γ by perturbation theory in r²SCANh, for the relaxed crystal. The force constants come from a coarser k-mesh than usual, and are corrected by the change that r²SCAN shows between the two."], "values": {"electronic_permittivity": 2.69, "static_permittivity": 6.4, "refractive_index": 1.639, "birefringence": 0.02, "lowest_optical_vibration_at_Γ_in_cm⁻¹": 92, "highest_vibration_at_Γ_without_the_longitudinal_shift_in_cm⁻¹": 3785, "highest_vibration_at_Γ_with_the_longitudinal_shift_in_cm⁻¹": 3785}, "structure": {"cell": {"a": 4.621, "b": 14.297, "c": 4.767, "beta": 100.26}, "sites": [["Be", "4e", 0.0428, 0.1989, 0.3263], ["Al", "4e", 0.4576, 0.5549, 0.2486], ["H", "4e", 0.512, 0.2045, 0.4766], ["Si", "4e", 0.0364, 0.6003, 0.6771], ["O", "4e", 0.026, 0.7001, 0.8433], ["O", "4e", 0.152, 0.6229, 0.3791], ["O", "4e", 0.2634, 0.5324, 0.8815], ["O", "4e", 0.2887, 0.0531, 0.8991], ["O", "4e", 0.3786, 0.1679, 0.3416]], "relaxed_in": "r²SCANh", "starting_structure": "a measured one from the Crystallography Open Database"}, "notes_on_the_results": {"notes": ["Electronic permittivity ε∞, with the ions held: 2.67 along b, and from 2.66 to 2.73 in the plane of a and c, with a mean of 2.69. Well below the gap and above the vibrations, the mean gives a refractive index of 1.639, and the birefringence is 0.020.", "Born charges in e, as means over directions, with their range over an element's sites: Be +1.89, Al +3.05, H +0.49, Si +3.22, O −1.84 to −1.42.", "Static permittivity, with the ions free and the cell held: 6.37 along b, and from 5.83 to 7.03 in the plane of a and c, with a mean of 6.41. Of the 3.72 that the ions add to the mean, 0.61 comes from the vibration at 400 cm⁻¹ (kinetic energy 61% O and 33% Al) and 0.30 from that at 448 cm⁻¹ (79% O and 11% Al). The polar vibrations' mean frequency, weighted by what each adds and taken over inverse squares, is 514 cm⁻¹. That leaves out those under 313 cm⁻¹, which together add only 0.04.", "Optical vibrations at Γ, without the longitudinal shift, run from 92 to 3785 cm⁻¹, and number 105. The lowest one's kinetic energy is 55% O, 22% Al and 20% Si, and the highest one's 94% H. With the field that a long polar wave brings, the highest frequency in any direction is 3785 cm⁻¹."]}, "run_times": {"this_calculation": ["Our DFT code, r²SCANh DFPT Γ-point phonons with their ground state (36 atoms, 16 k-points): 37 min on 16 vCPUs (AMD EPYC).", "Our DFT code, r²SCAN DFPT Γ-point phonons with their ground state, 2 runs (36 atoms): 37 s (30 k-points) and 42 s (16 k-points) on 16 vCPUs (AMD EPYC).", "Our DFT code, r²SCANh single point (36 atoms, 10 k-points): 13 s on 16 vCPUs (AMD EPYC).", "Our DFT code, r²SCANh DFPT permittivity and Born charges with their ground state (36 atoms, 10 k-points): 5.3 min on 16 vCPUs (Intel Xeon).", "Together these used 12 vCPU-hours."]}}